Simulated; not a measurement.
{"formula": "KTi8O16", "space_group": "P-1", "property": "magnetic ground state among collinear orders", "method": {"name": "r²SCAN+U (U = 1.4 eV on Ti)", "program": "dft", "known_error": "On oxides and halides with a U in our tests, it told rightly whether a magnet has a net moment or is an antiferromagnet in 158 of 184, missed measured ordered moments by 0.3 μB on average, and gave an order to 10 of 11 that really have none. Its competing phases and elements may have used any of our builds. Put on one zero, their energies agreed within 0.13 meV per atom in nine of ten, but about one magnetic run in fifty ended in another state."}, "notes": ["The moments are spins alone, and a site's is that within a sphere whose radius is about 0.4 of its atom's shortest bond.", "A label such as Ti1 counts that element's sites, in the structure's order.", "The polarisation is averaged over about 0.1 eV."], "caution": "Some of these results are doubtful; see the notes after them.", "values": {"magnetic_order": "ferromagnetic", "kind_of_order_is_decided_in_this_method": false, "net_moment_μB_per_formula_unit": 1.0, "magnetisation_T": 0.038, "site_moments_μB": {"Ti1": 0.05, "Ti2": 0.27, "Ti3": 0.06}, "spin_polarisation_at_fermi_level_percent": 100, "whole_band_gap_of_the_insulating_spin_eV": 3.37, "list_of_orders": [{"order": "parallel spins", "energy_meV_per_magnetic_atom": 0}, {"order": "spins opposed in none of the Ti2–Ti2 pairs at 3.03 Å, none at 5.19 Å, none at 5.47 Å and all at 7.33 Å", "energy_meV_per_magnetic_atom": 0.1}, {"order": "spins opposed in none of the Ti2–Ti2 pairs at 3.03 Å, none at 5.19 Å, all at 5.47 Å and none at 7.33 Å", "energy_meV_per_magnetic_atom": 2.0}, {"order": "spins opposed in none of the Ti2–Ti2 pairs at 3.03 Å, all at 5.19 Å, half at 5.47 Å and all at 7.33 Å", "energy_meV_per_magnetic_atom": 2.5}, {"order": "spins opposed in all of the Ti2–Ti2 pairs at 3.03 Å, all at 5.19 Å, none at 5.47 Å and all at 7.33 Å", "energy_meV_per_magnetic_atom": 26}]}, "structure": {"cell": {"a": 5.946, "b": 7.326, "c": 7.378, "alpha": 87.83, "beta": 78.31, "gamma": 78.22}, "sites": [["K", "1a", 0, 0, 0], ["Ti", "2i", 0.0719, 0.1882, 0.5155], ["Ti", "2i", 0.1671, 0.5125, 0.8173], ["Ti", "2i", 0.3381, 0.4724, 0.1783], ["Ti", "2i", 0.425, 0.8185, 0.4748], ["O", "2i", 0.0254, 0.6266, 0.2942], ["O", "2i", 0.1462, 0.3601, 0.0475], ["O", "2i", 0.1686, 0.7068, 0.6242], ["O", "2i", 0.1704, 0.9491, 0.3634], ["O", "2i", 0.3263, 0.0523, 0.6347], ["O", "2i", 0.3324, 0.2948, 0.377], ["O", "2i", 0.3528, 0.6384, 0.9518], ["O", "2i", 0.4853, 0.3779, 0.7035]], "relaxed_in": "r²SCAN+U (U = 1.4 eV on Ti)", "starting_structure": "a guess, made by putting other elements into another crystal's structure, and relaxing or resizing it with learned potentials"}, "ground_state": {"method": "r²SCAN+U", "program": "dft", "energy_above_hull_meV_per_atom": 11}, "notes_on_the_results": {"notes": ["By their coarse meshes of k-points, the list's energies can be several meV off.", "The magnetic order is undecided, since the lowest states are too close to rank with confidence. The values are for one of them.", "This is the lowest state found from 15 collinear starts. The list's distances and energies, per magnetic atom, are from rougher runs with fewer k-points, on the structure relaxed from parallel spins. The list leaves out further states, from +24 up. The atoms that count as magnetic here are 1/4 of the Ti.", "The electrons with a U may settle in several states, and this is the lowest that a search found in this cell.", "The ground state's Fermi level lies about 0.2 eV above a gap of about 2.9 eV, with 1 electron between them for every 25 atoms. A functional without exact exchange, or a high symmetry, can spread out a carrier that the real crystal traps. It is a half-metal, with its gap in the minority spin.", "The crystal comes out as a metal with its U, which suits insulators: a U favours moments, and an order of charges or orbitals that would open a gap can be missed."]}}